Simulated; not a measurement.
{"formula": "Sc2AuGa2", "space_group": "P4/mbm", "property": "Mössbauer parameters", "of": {"nucleus": "197Au"}, "method": {"name": "r²SCAN", "program": "dft", "known_error": "Those of linear gold(I) were 11 to 38% too small, and those of square-planar gold(III) up to 1.9 mm/s off, most of all where the measured one is near zero."}, "notes": ["Spin–orbit coupling is left out, which can move the gradients at and beside Au. In our tests it moved some heavy elements' by next to nothing, and Bi's in Bi₂Se₃ by over half.", "The line was fitted to shifts from −1.47 to +2.45 mm/s, so one outside that range may be further off."], "structure": {"cell": {"a": 6.65, "c": 4.182}, "sites": [["Sc", "4g", 0.169, 0.669, 0], ["Au", "2b", 0, 0, 0.5], ["Ga", "4h", 0.3672, 0.8672, 0.5]], "relaxed_in": "r²SCAN", "starting_structure": "a calculated one from the Open Quantum Materials Database"}, "values": {"sites": {"Au": {"isomer_shift_mm_per_s": null, "quadrupole_splitting_mm_per_s": 0.67, "Vzz_1e21_V_per_m2": 6.34, "asymmetry": 0, "Vzz_axis": "along c"}}}, "ground_state": {"method": "r²SCAN", "program": "dft", "energy_above_hull_meV_per_atom": 2, "magnetic_order": "none"}, "notes_on_the_results": {"notes": ["The parameters are for atoms at rest. Velocities are for the γ ray of 77.3 keV. The splitting has the sign of eQVzz, for the ground level's tabulated quadrupole moment Q of +547 mb (Stone, IAEA, INDC(NDS)-0833, 2021).", "At Au the isomer shift comes out as +3.08 mm/s.", "By Löwdin's projections in the DFT code, Au's d orbitals hold 9.52 electrons, and dxy + dx²−y² − (dxz + dyz)/2 − dz² is −0.13, with z along the axis of Vzz. These counts move charge from anions to cations, so they compare only between sites with like neighbours, and to about 0.03 electron. A positive imbalance makes Vzz more positive, but uneven p orbitals, which aren't counted, often outweigh it.", "The isomer shift is against a source in Pt, from the density at the nucleus by a straight line that is fitted to the measured shifts of 12 sites. It misses those by nearly a fifth of their range, so the shift isn't given as a value."]}, "run_times": {"this_property": ["r²SCAN single point with electric field gradients (10 atoms, 2,106 k-points): 94 s on 4 vCPUs (Intel Xeon).", "r²SCAN single point with electric field gradients on a coarser k-mesh as a check (10 atoms, 980 k-points): 53 s on 4 vCPUs (Intel Xeon).", "r²SCAN single point (10 atoms, 504 k-points): 25 s on 4 vCPUs (AMD EPYC).", "Together these used 11 vCPU-minutes."]}}